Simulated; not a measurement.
{"formula": "Li4Sm3Ge4", "space_group": "Immm", "property": "relaxed structure and formation energy", "method": {"name": "r²SCAN", "program": "our DFT code", "known_error": "On compounds of trivalent lanthanides with 4f in the core in our tests, it missed measured volumes by 1.5% and five formation enthalpies by 0.1 eV per atom on average. Its competing phases and elements may have used one too. Put on one zero, their energies agreed within 0.13 meV per atom in nine of ten, but about one magnetic run in fifty ended in another state."}, "notes": ["A learned potential took the relaxation's first steps, and DFT finished it. No distortion of lower symmetry was looked for, except any that an order of spins or orbitals brings, so the crystal may be unstable against one.", "The hull is built from a list of measured and predicted phases of these elements, in the same method. Most of those were relaxed by a learned potential and then loosely by DFT, which in a few left the potential's cell as it was.", "The states at the Fermi level are averaged over about 0.1 eV.", "A label such as Sm1 counts that element's sites, in the structure's order.", "Our list of phases has no other structure of this formula, so none was compared.", "Sm is calculated as trivalent, with its 4f electrons held in the core, so their moment and levels are left out. Its PAW file is pslibrary's, regenerated with an added f projector that was set by agreement with VASP.", "Holding 4f in the core leaves false steps in formation energy from one lanthanide to the next. The energy above the hull mostly cancels these steps. A frozen 4f shell overstates the lanthanides' contraction. In our r²SCAN tests against measured cells, insulators' volumes were typically 2% too large with Pr or Nd and 1 to 2% too small with Dy to Tm, against 0.5% too large with Y, La or Lu."], "structure": {"cell": {"a": 4.373, "b": 6.771, "c": 14.551}, "sites": [["Li", "8l", 0, 0.3094, 0.3282], ["Sm", "2a", 0, 0, 0], ["Sm", "4j", 0.5, 0, 0.3692], ["Ge", "4h", 0, 0.1857, 0.5], ["Ge", "4i", 0, 0, 0.2134]], "relaxed_in": "r²SCAN", "before_relaxation": {"source": "a measured one from the Crystallography Open Database", "space_group": "Immm", "cell": {"a": 4.367, "b": 6.772, "c": 14.513}, "sites": [["Li", "8l", 0, 0.3103, 0.3293], ["Sm", "2a", 0, 0, 0], ["Sm", "4j", 0.5, 0, 0.3698], ["Ge", "4h", 0, 0.186, 0.5], ["Ge", "4i", 0, 0, 0.2137]]}}, "values": {"formation_energy_eV_per_atom": -0.761, "energy_above_hull_meV_per_atom": 0, "band_gap_eV": 0.0, "states_at_fermi_level_per_eV_per_atom": 0.23, "unenhanced_sommerfeld_coefficient_mJ_per_K2_per_mol_of_atoms": 0.54, "density_g_per_cm3": 5.93, "volume_Å3_per_atom": 19.58, "magnetic_order_without_4f_moments": "none", "dimensions_of_bonding": 3, "is_polar": false, "nearest_neighbours_Å": {"Ge–Ge": 2.51, "Li–Li": 2.58, "Li–Ge": 2.61, "Sm–Ge": 3.05, "Li–Sm": 3.09}, "neighbours": {"Li": "1 Li at 2.58 Å, 4 Ge (2 at 2.61, 1 at 2.64 and 1 at 2.68 Å) and 3 Sm (2 at 3.09 and 1 at 3.15 Å)", "Sm1": "6 Ge (4 at 3.05 and 2 at 3.10 Å)", "Sm2": "6 Li (4 at 3.09 and 2 at 3.15 Å), 6 Ge (2 at 3.15 and 4 at 3.16 Å) and 3 Sm (1 at 3.81 and 2 at 3.88 Å) [2 more Ge at 3.59 Å]", "Ge1": "1 Ge at 2.51 Å, 2 Li at 2.64 Å and 6 Sm (2 at 3.05 and 4 at 3.16 Å)", "Ge2": "6 Li (4 at 2.61 and 2 at 2.68 Å) and 3 Sm (1 at 3.10 and 2 at 3.15 Å) [2 more Sm at 3.59 Å]"}, "lowest_mixture_of_other_formulas": [{"formula": "Li8Sm7Ge10", "space_group": "Cmmm", "share_of_atoms": 0.584, "formation_energy_eV_per_atom": -0.78, "structure_is_from": "the Materials Project"}, {"formula": "LiSmGe", "space_group": "P-62m", "share_of_atoms": 0.327, "formation_energy_eV_per_atom": -0.804, "structure_is_from": "the Materials Project"}, {"formula": "Li13Ge4", "space_group": "Pbam", "share_of_atoms": 0.088, "formation_energy_eV_per_atom": -0.371, "structure_is_by_analogy": true}], "energy_above_that_mixture_meV_per_atom": -9}, "measured": ["Measured at 200 K: a = 4.367 Å, b = 6.772 Å and c = 14.513 Å (Guo et al., Inorganic Chemistry, 2012; COD 4328555). The relaxed volume is 0.4% larger. In the measured cell, the relaxed fractional coordinates put every atom within 0.02 Å of its measured place.", "Measured: volume 19.51 Å³/atom (200 K, diffraction)."], "notes_on_the_results": {"notes": ["The formation energy is relative to bcc Li, rhombohedral Sm and diamond Ge.", "The relaxed crystal is itself among the listed phases, one from the Materials Project, and the Materials Project or the COD lists a sample in its space group.", "No moments survive from a start with parallel spins."]}, "run_times": {"relaxation_and_ground_state": ["Our DFT code, r²SCAN single point, 4 runs (11 atoms): from 11 s (160 k-points, light settings) to 23 s (432 k-points) on 4 vCPUs (AMD EPYC), summing to 63 s.", "Our DFT code, r²SCAN relaxation, 2 runs (11 atoms): 8 s (200 k-points, 5 steps) and 12 s (432 k-points, 4 steps) on 16 vCPUs (AMD EPYC).", "Our DFT code, r²SCAN single point with band energies (11 atoms, 240 k-points, bands at 171 k-points): 13 s on 16 vCPUs (AMD EPYC).", "Together these used 13 vCPU-minutes."]}}